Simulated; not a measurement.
{"formula": "La3Au3Si2", "space_group": "Cmcm", "property": "orbital make-up of the electronic states", "method": {"name": "r²SCAN, with Löwdin's projections of the states", "program": "our DFT code", "known_error": "In our tests on 61 crystals, our DFT code and VASP agreed within 0.05 eV on a centre and 1 point on a share nine times in ten, but another choice of orbitals often changes a share by 10 to 60% of itself, and typically moves a centre by 0.1 eV, or by 0.3 for an early metal's d and 0.7 for a metal's p."}, "notes": ["Our DFT code projects the states on free atoms' orbitals, made orthogonal by Löwdin's method, and our own script averages over energy, so counts and shares are approximate.", "A shell's centre is the mean energy of the middle 80% of its filled states, over all its element's atoms, and its marks are the means around their 10% and 90% points. Its count includes its share of the bonds, so a formally empty shell has one too.", "Energies are from the Fermi level, and states are counted down to −12 eV, or −17 for La 5d and Si 3p. A shell may have gaps between its marks, so its centre is a mean and needn't be a level. Weight in a distant band can pull a mark far out, and the centre too.", "Densities of states are of both spins, and are converged to about 5%, except beside narrow peaks and in dips. Those at the Fermi level are averaged over about 0.1 eV, so beside a steep edge they take in its tail.", "The rest of the states lies in shells that aren't named, such as most elements' outer s, or in no orbital, as between the atoms. Most metals' empty p shells aren't projected on, so their neighbours' counts and shares take in part of that weight.", "The d shell of La is wide enough to take in part of the neighbours' states, so its weight in the filled states and at the Fermi level can be too high.", "The f shell of La is empty in the free atom, so its count is mixed in from other states, and its weight in the filled states and at the Fermi level depends much on the projection.", "These states are calculated without spin–orbit coupling, which would split Au 5d."], "structure": {"cell": {"a": 4.361, "b": 11.337, "c": 16.025}, "sites": [["La", "4c", 0, 0.0876, 0.25], ["La", "8f", 0, 0.3754, 0.0898], ["Au", "4c", 0, 0.8065, 0.25], ["Au", "8f", 0, 0.0923, 0.0575], ["Si", "8f", 0, 0.3299, 0.6145]], "relaxed_in": "r²SCAN", "starting_structure": "a calculated one from the Alexandria database"}, "values": {"filled_shells": {"La 5d": {"electrons_per_atom": 2.1, "centre_eV": -2.5, "lower_mark_eV": -6.6, "upper_mark_eV": -0.4}, "La 4f": {"electrons_per_atom": 0.2, "centre_eV": -1.91, "lower_mark_eV": -5.5, "upper_mark_eV": -0.2}, "Au 5d": {"electrons_per_atom": 9.5, "centre_eV": -5.11, "lower_mark_eV": -6.1, "upper_mark_eV": -4.0}, "Si 3p": {"electrons_per_atom": 3.1, "centre_eV": -2.42, "lower_mark_eV": -5.8, "upper_mark_eV": -0.5}}, "states_at_the_fermi_level_per_eV_per_atom": 0.49, "mean_states_per_eV_per_atom_in_ranges_from_the_fermi_level": {"−1.5 to 0 eV": 0.65, "−0.3 to 0 eV": 0.48, "0 to 0.3 eV": 0.58, "0 to 1.5 eV": 0.67}, "shares_at_the_fermi_level_percent": {"La 5d": 50, "Si 3p": 17, "La 4f": 6, "Au 5d": 5, "the rest": 22}, "states_at_the_fermi_level_per_eV_per_atom_of_its_element": {"La 5d": 0.66, "La 4f": 0.079, "Au 5d": 0.061, "Si 3p": 0.34}}, "ground_state": {"method": "r²SCAN", "program": "our DFT code", "energy_above_hull_meV_per_atom": 71, "magnetic_order": "none"}, "notes_on_the_results": {"notes": ["Within 1.5 eV of the Fermi level the density of states, per eV and atom and averaged over about 0.1 eV, is highest (0.93) at +0.90 eV. Within 1.5 eV of the Fermi level it is lowest (0.46) at −0.30 eV."]}, "run_times": {"this_property": ["Our DFT code, r²SCAN single point with density of states (16 atoms, 243 k-points, 1,024-point k-mesh for the density of states): 2.3 min on 16 vCPUs (Intel Xeon)."]}}